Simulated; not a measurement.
{"material": "amorphous Ga₈Te₇₁Se₂₁", "family": "selector and phase-change alloys", "design": {"base": "Te", "second": "Ga", "second_percent": 8, "third": "Se", "third_percent": 21, "fourth": null, "fourth_percent": 0}, "nominal_atomic_percent": {"Ga": 8.0, "Se": 21.0, "Te": 71.0}, "method": "A learned potential (a NEP) made 4 melts of about 100 atoms at 1400 K. The DFT code then cooled them on r²SCAN+rVV10's own forces, from 1200 to 300 K at 14 K/ps under 0.3 GPa, at Γ, with large-core PAW datasets, a cutoff of 300 eV, a smearing of 0.15 eV, steps of 10 fs and a loose convergence of the electrons. It then relaxed the atoms and the volume at 0 K, with its usual datasets. The load was chosen to bring six trial glasses near their measured densities when a learned potential cooled them. So fast a quench leaves more disorder than a real glass has, and the composition may really crystallise or unmix. The DFT code calculated the cells in r²SCAN+rVV10 at Γ, without spin. A cell counts as relaxed if no force is over 0.15 eV/Å. A learned potential proposes how the ions follow a strain or a field, and directions in which it slides are pinned. That can leave one cell's modulus a fifth too high. The moduli are Voigt's averages, an upper bound. Neighbours are counted within 0.4 Å of the sum of their covalent radii but not across four-membered rings, and their means are over the atoms. The mean bond length averages each kind of bond's median. The formation energy is from the elements' crystals, in the same build and at the same cutoff but on their own k-meshes, with no correction. The electrons' responses are plain r²SCAN's. ε∞ and the Born charges are by perturbation theory, on a shifted 2×2×2 mesh. The spectrum is the DFT code's, of independent electrons on a 2×2×2 mesh, with the empty bands raised by HSE06's shift. Tauc's line is fitted where α is 100,000 to 400,000 per cm. The index is at 1550 nm, from that spectrum alone. The index leaves out the defects' absorption, below the Tauc gap or under 0.25 eV in r²SCAN. From that cut up to the foot of the range of Tauc's fit, or to 0.2 eV above the cut if that is higher, ε₂ is capped by a curve of Tauc's form, (1 − cut/E)², which is scaled to meet the spectrum there, so that ε₂ falls to zero with no step. That shape is a choice. The index's standard error holds the cut and the cap still. A nearly gapless cell's index can be a fifth from the others'. In plain r²SCAN the mean gap of the cells is 0.60 eV at Γ, but 0.38 eV on the spectrum's mesh, so a gap at Γ can overstate a cell's band gap.", "check_against_measurements": "None of these values has been checked against measurements.", "density_g_per_cm3": {"mean": 5.353, "standard_error": 0.027, "cells": 4}, "youngs_modulus_gpa": null, "refractive_index": {"mean": 3.982, "standard_error": 0.06, "cells": 4}, "static_dielectric_constant": {"mean": 25.358, "standard_error": 1.938, "cells": 3}, "tauc_gap_ev": {"mean": 0.784, "standard_error": 0.027, "cells": 4}, "mean_coordination": {"mean": 2.34, "standard_error": 0.016, "cells": 4}, "mean_bond_length_angstrom": {"mean": 2.683, "standard_error": 0.004, "cells": 4}, "formation_energy_ev_per_atom": {"mean": -0.01, "standard_error": 0.003, "cells": 4}, "reuss_lower_bound_on_youngs_modulus_gpa": null, "neighbours": {"Ga": {"Se": {"number": 2.094, "median_distance_angstrom": 2.411}, "Te": {"number": 1.906, "median_distance_angstrom": 2.664}}, "Se": {"Ga": {"number": 0.798, "median_distance_angstrom": 2.411}, "Se": {"number": 0.095, "median_distance_angstrom": 2.338}, "Te": {"number": 1.19, "median_distance_angstrom": 2.59}}, "Te": {"Ga": {"number": 0.215, "median_distance_angstrom": 2.664}, "Se": {"number": 0.352, "median_distance_angstrom": 2.59}, "Te": {"number": 1.662, "median_distance_angstrom": 2.811}}}, "spectrum": {"note": "Near and below the gap it includes the defect states that so fast a quench leaves. There one cell's transition can dominate, and so coarse a mesh can exaggerate it.", "photon_energy_ev": [0.3, 0.8, 1.3, 1.8, 2.3, 2.8, 3.3, 3.8], "epsilon_2": [0.0, 3.311, 6.099, 12.656, 15.288, 15.442, 13.472, 10.537]}, "each_cells_hse06_gap_between_levels_at_gamma_ev": [1.106, 1.044, 0.532, 0.752], "hse06_shift_of_the_spectrum_ev": 0.341, "each_cells_refractive_index": [3.922, 3.842, 4.102, 4.058], "notes_on_the_results": {"why_null": "Values of youngs_modulus_gpa and reuss_lower_bound_on_youngs_modulus_gpa that aren't known to be sound are left out.", "remarks": ["Cell 3 gave no response to a field. Its gap in r²SCAN is under 0.25 eV, at Γ or on a 2×2×2 mesh, which is too narrow for a response to a field.", "HSE06's highest filled and lowest empty levels at Γ may be a defect's.", "HSE06's shift is how much further apart it puts the six levels on each side of the gap, on average, than r²SCAN does.", "Tauc's line is fitted to the cells' mean r²SCAN spectrum of independent electrons, raised by HSE06's shift, where α is 100,000 to 400,000 cm⁻¹.", "The cells that have a spectrum have a mean density of 5.353 g/cm³.", "These cells' mean spectrum absorbs at the index's wavelength (α is about 30,000 cm⁻¹, before any cap), so that figure is the real part.", "The index depends on the place and the shape of its cut. With a linear ramp from 0.2 eV below the cut to 0.2 eV above it, in place of the cap, it would be 4.060."]}, "run_times": ["melt and quench on a learned NEP in LAMMPS, and an anneal on PET-MAD-S 1.6, of which only 4 hot melts are used here, 6 runs (100 atoms): 960 to 1,255 s each on 4 vCPUs (AMD EPYC).", "r²SCAN+rVV10 dynamics in the DFT code, for one of a quench's four stages, 16 runs (100 atoms): 189 to 289 s each on one H100.", "r²SCAN+rVV10 relaxation, 4 runs (100 atoms): 617 to 1,636 s each on 8 vCPUs (Intel Xeon).", "r²SCAN optical spectrum and HSE06 levels in the DFT code, 4 runs (100 atoms): 149 to 556 s each on 16 vCPUs (AMD EPYC, Intel Xeon).", "r²SCAN+rVV10 elastic constants in the DFT code, with the ions' moves proposed by the learned potential PET-MAD-S 1.6, 4 runs (100 atoms): 248 to 352 s each on 16 vCPUs (AMD EPYC, Intel Xeon).", "r²SCAN response to a field in the DFT code, 3 runs (100 atoms): 25 to 37 s each on one H100.", "r²SCAN+rVV10 force constants in the DFT code, along moves proposed by the learned potential PET-MAD-S 1.6, 3 runs (100 atoms): 119 to 295 s each on 16 vCPUs (AMD EPYC, Intel Xeon)."]}